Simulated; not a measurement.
{"formula": "Mg2Ir5Si3", "space_group": "Cmc2_1", "property": "orbital make-up of the electronic states", "method": {"name": "r²SCAN, with Löwdin's projections of the states", "program": "our DFT code", "known_error": "In our tests on 61 crystals, our DFT code and VASP agreed within 0.05 eV on a centre and 1 point on a share nine times in ten, but another choice of orbitals often changes a share by 10 to 60% of itself, and typically moves a centre by 0.1 eV, or by 0.3 for an early metal's d and 0.7 for a metal's p."}, "notes": ["Our DFT code projects the states on free atoms' orbitals, made orthogonal by Löwdin's method, and our own script averages over energy, so counts and shares are approximate.", "A shell's centre is the mean energy of the middle 80% of its filled states, over all its element's atoms, and its marks are the means around their 10% and 90% points. Its count includes its share of the bonds, so a formally empty shell has one too.", "Energies are from the Fermi level, and states are counted down to −12 eV, or −17 for Si 3p. A shell may have gaps between its marks, so its centre is a mean and needn't be a level. Weight in a distant band can pull a mark far out, and the centre too.", "Densities of states are of both spins, and are converged to about 5%, except beside narrow peaks and in dips. Those at the Fermi level are averaged over about 0.1 eV, so beside a steep edge they take in its tail.", "The rest of the states lies in shells that aren't named, such as most elements' outer s, or in no orbital, as between the atoms. Most metals' empty p shells aren't projected on, so their neighbours' counts and shares take in part of that weight.", "These states are calculated without spin–orbit coupling, which would split Ir 5d."], "structure": {"cell": {"a": 3.975, "b": 24.11, "c": 6.02}, "sites": [["Mg", "4a", 0, 0.0155, 0], ["Mg", "4a", 0, 0.3319, 0.0335], ["Ir", "4a", 0, 0.0941, 0.3537], ["Ir", "4a", 0, 0.204, 0.8225], ["Ir", "4a", 0, 0.2061, 0.272], ["Ir", "4a", 0, 0.3705, 0.5365], ["Ir", "4a", 0, 0.4463, 0.1752], ["Si", "4a", 0, 0.1066, 0.7649], ["Si", "4a", 0, 0.2737, 0.5485], ["Si", "4a", 0, 0.4571, 0.7859]], "relaxed_in": "r²SCAN", "starting_structure": "a calculated one from the Alexandria database"}, "values": {"filled_shells": {"Ir 5d": {"electrons_per_atom": 8.2, "centre_eV": -3.48, "lower_mark_eV": -6.2, "upper_mark_eV": -1.2}, "Si 3p": {"electrons_per_atom": 3.0, "centre_eV": -5.11, "lower_mark_eV": -7.4, "upper_mark_eV": -1.7}}, "states_at_the_fermi_level_per_eV_per_atom": 0.36, "mean_states_per_eV_per_atom_in_ranges_from_the_fermi_level": {"−1.5 to 0 eV": 0.51, "−0.3 to 0 eV": 0.38, "0 to 0.3 eV": 0.38, "0 to 1.5 eV": 0.34}, "shares_at_the_fermi_level_percent": {"Ir 5d": 66, "Si 3p": 16, "the rest": 18}, "states_at_the_fermi_level_per_eV_per_atom_of_its_element": {"Ir 5d": 0.48, "Si 3p": 0.19}}, "ground_state": {"method": "r²SCAN", "program": "our DFT code", "energy_above_hull_meV_per_atom": 62, "magnetic_order": "none"}, "notes_on_the_results": {"notes": ["Within 1.5 eV of the Fermi level the density of states, per eV and atom and averaged over about 0.1 eV, is highest (0.81) at −1.25 eV. Within 1.5 eV of the Fermi level it is lowest (0.24) at +0.65 eV."]}, "run_times": {"this_property": ["Our DFT code, r²SCAN single point with density of states (20 atoms, 486 k-points, 3,179-point k-mesh for the density of states): 6.3 min on 16 vCPUs (Intel Xeon)."]}}